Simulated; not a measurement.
{"formula": "Sr3CaHf4O12", "space_group": "Pm", "property": "point defect", "of": {"defect": "Ca vacancy"}, "method": {"name": "r²SCAN supercell at one k-point, searched from several starting structures in PBEsol, corrected for its size, and set against HSE06's band edges", "program": "VASP 6.6.1, with our DFT code for the band edges and the permittivity, and pydefect 0.10.1 for the correction", "known_error": "This sort of defect wasn't checked systematically, but donors' levels deeper than 0.1 eV were 0.4 eV from measured ones on average, and anion vacancies' 0.6 eV, and localised holes were up to 0.8 eV too deep; formation energies were 0.5 eV off for Schottky and Frenkel pairs, nearly all in halides, and a like calculation of neutral oxygen vacancies was 0.8 eV off."}, "notes": ["Charges from +2 to −2 were calculated, in a supercell of 80 atoms whose images lie 11.4 Å apart. There, at one mean-value k-point, away from Γ, VASP relaxed 44 defect structures with PBEsol, and then, with r²SCAN, the best at each charge that the defect held. A relaxation stops, often at its first step in the second functional, once it is predicted to gain under 4 meV more in the first or 8 meV in the second, and that gain is counted. One that runs out of steps may have up to 50 meV left. The size correction (after Kumagai and Oba) uses a static permittivity of 26 to 33 by axis.", "The remaining notes are on the crystal's structure and ground state.", "The gap in r²SCAN is typically 20 to 30% too narrow, by our tests."], "caution": "Some of these results are doubtful; see the notes after them.", "structure": {"cell": {"a": 5.718, "b": 8.121, "c": 5.782, "beta": 90.16}, "sites": [["Sr", "1a", 0, 0, 0], ["Sr", "1a", 0.4846, 0, 0.507], ["Sr", "1b", 0.4981, 0.5, 0.4436], ["Ca", "1b", 0.9856, 0.5, 0.9306], ["Hf", "2c", 0.4928, 0.2525, 0.9738], ["Hf", "2c", 0.9938, 0.2519, 0.4712], ["O", "1a", 0.5635, 0, 0.9655], ["O", "1a", 0.9202, 0, 0.4485], ["O", "1b", 0.0655, 0.5, 0.5124], ["O", "1b", 0.3994, 0.5, 0.9856], ["O", "2c", 0.2092, 0.2093, 0.757], ["O", "2c", 0.2846, 0.2158, 0.2631], ["O", "2c", 0.7085, 0.2872, 0.6882], ["O", "2c", 0.7877, 0.3009, 0.1794]], "relaxed_in": "r²SCAN", "starting_structure": "a calculated one from the Materials Project"}, "values": {"host_band_gap_eV": 5.91, "stable_charges": null, "transition_levels": [{"charges": "+2/+1", "above_valence_band_eV": 0.28, "below_conduction_band_eV": 5.62}, {"charges": "+1/0", "above_valence_band_eV": null, "below_conduction_band_eV": null}, {"charges": "0/-1", "above_valence_band_eV": null, "below_conduction_band_eV": null}, {"charges": "-1/-2", "above_valence_band_eV": 1.22, "below_conduction_band_eV": 4.69, "kind": "hole localised at the defect"}], "formation_energy_with_fermi_level_at_valence_band_top_eV": {"+2": 2.65, "+1": 2.94, "0": null, "-1": 4.76, "-2": 5.98}, "formation_energy_with_fermi_level_in_mid_gap_eV": 0.08, "growth_for_these_energies": {"favours_the_defect": "most", "chemical_potentials_from_elements_at_0_K_eV": {"Ca": -5.76}, "in_equilibrium_with": ["the phases into which the crystal would decompose, in its place", "O₂ gas at 1000 K and 1 bar", "solid CaHfO₃ from the Materials Project", "solid HfO₂ from the Materials Project"]}, "opposite_growth": {"chemical_potentials_from_elements_at_0_K_eV": {"Ca": -0.53}, "in_equilibrium_with": ["the phases into which the crystal would decompose, in its place", "solid CaHfO₃ from the Materials Project", "solid CaO from the Materials Project", "solid Hf₆O (structure by analogy)"], "adds_to_formation_energy_eV": 5.23}, "unpaired_electrons": {"+2": 0, "+1": 1, "0": 0, "-1": 1, "-2": 0}}, "ground_state": {"method": "r²SCAN", "program": "our DFT code", "energy_above_hull_meV_per_atom": 8, "magnetic_order": "none"}, "notes_on_the_results": {"notes": ["Aligned by the mean electrostatic potential, HSE06's valence-band top lies 0.75 eV below r²SCAN's, and its conduction-band bottom 0.29 eV above r²SCAN's, whose gap is 4.87 eV with the supercell's settings. These values leave out spin–orbit coupling, which narrows the ground state's gap by 0.09 eV. Unless it is said below, a deep level stays put while those edges move, so its depth changes by that edge's shift.", "The charges' crossing (+1/−2) lies 1.02 eV above the valence-band top. At the level (−1/−2) the hole is localised on a single O (one with 2 Hf and 3 Sr neighbours). Its energy is taken from the orbital that it empties, in the distorted cell with that orbital filled, since r²SCAN would spread it out, and moves with the valence-band top from r²SCAN to HSE06.", "At a charge of −2, its 8 nearest O (at first 2.39 to 2.87 Å away) move about 0.2 Å outwards. At a charge of +1, with one unpaired electron and 87% of the atoms' spin on two O, one O atom nearby moves 1.0 Å, and then has 1 O at 1.35 Å, while 2 other O atoms move 0.5 to 1.0 Å. At a charge of +2, one O atom nearby moves 2.1 Å towards the site, and then has 2 O at 1.50 Å. At a charge of −1 the defect has the localised hole. 75% of its orbital is on one O, with 6% on another O nearby. The first O's 2 bonds to Hf, of 2.03 Å, lengthen by 0.15 Å, and its 3 bonds to Sr, of 2.71 to 3.17 Å, lengthen by between 0.02 and 0.17 Å.", "These energies put the crystal 8 meV per atom above its competing phases of other formulas, which is within the functional's error, so it is taken as level with them, which narrows the chemical potentials' range or fixes them.", "The following capture's numbers are only for information, and aren't settled, since the energy of one of its two charges isn't. At a charge of +1 the defect can capture an electron from the conduction-band bottom, which frees 4.51 eV. The atoms then move, by 3.3 amu^½ Å in mass-weighted distance, and give 1.48 eV to phonons, so the emission peaks at 3.03 eV. Of that relaxation, 0.40 eV is the correction for the cell's size, mostly for the ions' polarisation beyond it. The motion and its forces are only those within the cell. By the forces that set off that motion, the phonons' mean energy is 91 meV, and so the Huang–Rhys factor is 16. That makes the band 0.86 eV wide at half its height in the cold, and 0.89 eV at 300 K. The two states' parabolas cross 1.5 eV up, which is the classical barrier to capture without light. Any error in HSE06's gap passes into these energies. This capture is at the level (+1/0), 1.40 eV above the valence-band top and 4.51 eV below the conduction-band bottom. That isn't among the levels above, since the state at a charge of 0 misses being stable by 0.49 eV where it comes nearest. In that state, its 8 nearest O (at first 2.39 to 2.87 Å away) move by up to 0.4 Å outwards and 0.3 Å inwards, and two O have formed a bond of 1.56 Å.", "At a charge of 0 or above, the vacancy's holes can bond the anions around it in many ways. So further starting structures brought those anions together, or moved one towards the empty site. The most promising new structures, if any, were also relaxed in r²SCAN, and count where it finds them clearly lower. A still lower one isn't ruled out. That near the valence-band top, and at so high a charge, (+2/+1) may not lie in the gap at all, given the error of the correction for the cell's size.", "The closed shell at a charge of 0 came out unstable beside a stable open one, from whose structure it wasn't started. So a lower form or spin of it may have been missed, and its energy and levels aren't settled. With the Fermi level at the valence-band top, Hf on Ca's site and a distant vacancy of Hf together cost 3.9 eV less, so there this vacancy may turn into such a pair. By this method a hole also traps itself in the perfect crystal, by 0.63 eV, so no more than the rest of its depth binds it to the defect.", "These numbers aren't settled, and are only for information. The charges that came out stable are +2, +1, −1 and −2. With the Fermi level at the valence-band top, the formation energy came out at 4.34 eV at a charge of 0. Counted from the valence-band top, the runs put the level (+1/−1) at 0.91 eV.", "O₂ is taken as no richer than at 1000 K and 1 bar, and all else is at 0 K. With the Fermi level less than 2.92 eV below the conduction-band bottom its energy is below zero, so it would form until it had pushed the Fermi level back.", "The level (+2/+1) lies inside r²SCAN's own valence band, and would leave the gap if it moved with that edge to HSE06's. By this method, the last hole at a charge of +2 is bound hardly more deeply, if at all, than one that traps itself in the perfect crystal, which gains 0.63 eV with its self-interaction avoided. So it may belong or pass to the host, and that charge may not be stable. Only the nearest neighbours are listed, so longer bonds may be left out. HSE06 often makes so wide a gap too narrow, by a few tenths of an eV or, in the widest, by over 2 eV, so levels may lie further from one edge or both than is given, and one just inside the true gap may be missed. The edges' error also passes into the formation energies of charged states, and of those with a shallow or localised carrier."]}, "run_times": {"this_property": ["Our DFT code, r²SCAN single point (20 atoms, 36 k-points): 29 s on 4 vCPUs (Intel Xeon).", "Our DFT code, HSE06 single point with band energies (20 atoms, 24 k-points, bands at 1 k-point): 89 s on 16 vCPUs (Intel Xeon).", "Our DFT code, r²SCAN single point with band energies (20 atoms, 64 k-points, bands at 4 k-points): 43 s on 4 vCPUs (Intel Xeon).", "Our DFT code, r²SCAN DFPT Γ-point phonons, permittivity and Born charges with their ground state (20 atoms, 36 k-points, further k-points of its own for the field's response): 1.8 min on 16 vCPUs (Intel Xeon).", "pydefect, finite-size charge corrections, 42 runs: 1 to 4 s each on 4 vCPUs (AMD EPYC), summing to 93 s.", "Its runs, timed or not, include those on the perfect crystal, and any on an element, but not those behind its hull of competing phases."]}}